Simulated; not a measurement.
{"formula": "Rb2U3NbO12", "space_group": "C2/m", "property": "relaxed structure and formation energy", "method": {"name": "r²SCAN+U (U = 1 eV on uranium)", "program": "dft", "known_error": "On oxides and halides of Ce and uranium in our tests, it missed measured formation enthalpies by 0.04 eV per atom on average."}, "notes": ["A learned potential took the relaxation's first steps, and DFT finished it. No distortion of lower symmetry was looked for, except any that an order of spins or orbitals brings, so the crystal may be unstable against one.", "The values with spin–orbit coupling rest on a further run, with no atom moved and the spins started along c. All the others leave it out.", "The hull is built from a list of measured and predicted phases of these elements, in the same method. Most of those were relaxed by a learned potential and then loosely by DFT, which in a few left the potential's cell as it was.", "The energies of the metals with a U, and of O₂, F₂ and Cl₂, each have a shift that is fitted to measured formation enthalpies.", "A label such as U1 counts that element's sites, in the structure's order.", "The formation energy is relative to bcc Rb, uranium's fitted energy, bcc Nb and O₂'s fitted energy.", "Our list of phases has no other structure of this formula, so none was compared.", "The moments on uranium are the spins alone, without the orbital moment, which opposes the spin and is usually as large or larger. The real moments on uranium, and their order, may be quite different, or they may vanish.", "Uranium has no stable isotope, so this crystal is radioactive.", "Its gap is called direct or indirect in the zone of the magnetic cell, which is twice as large as the crystal's primitive cell and folds its bands.", "The formation energy isn't corrected for spin–orbit coupling.", "In our tests on UO₂, CeO₂ and CeF₃, the gap in r²SCAN+U was about 1 to 3 eV too narrow (against the measured gaps in Chen and Kaltsoyannis, J. Phys. Chem. C 126, 11426, 2022; Lukens et al., Chemical Science, 2023; and Itoh et al., Journal of Luminescence, 2009).", "With spin–orbit coupling a gap in r²SCAN+U is usually too narrow, so it needn't be nearer the real one than the gap without.", "r²SCAN+U can choose the wrong magnetic order, or give one to a crystal that really has none.", "With a U, an order of the f orbitals can distort a crystal far more than it really does."], "caution": "Some of these results are doubtful; see the notes after them.", "structure": {"cell": {"a": 13.18, "b": 7.933, "c": 7.621, "beta": 123.56}, "sites": [["Rb", "4i", 0.3425, 0, 0.0615], ["U", "2a", 0, 0, 0], ["U", "4f", 0.25, 0.25, 0.5], ["Nb", "2c", 0, 0, 0.5], ["O", "4i", 0.0634, 0, 0.8032], ["O", "4i", 0.3164, 0, 0.5632], ["O", "8j", 0.1209, 0.1776, 0.5583], ["O", "8j", 0.1335, 0.1966, 0.1846]], "relaxed_in": "r²SCAN+U (U = 1 eV on uranium)", "before_relaxation": {"source": "a calculated one from the Alexandria database", "space_group": "R-3m", "cell": {"a": 7.901, "c": 18.686}, "sites": [["Rb", "6c", 0, 0, 0.3721], ["U", "9d", 0.5, 0, 0.5], ["Nb", "3a", 0, 0, 0], ["O", "18h", 0.1216, 0.8784, 0.9395], ["O", "18h", 0.1282, 0.8718, 0.1922]]}}, "values": {"formation_energy_eV_per_atom": -3.061, "energy_above_hull_meV_per_atom": 44, "band_gap_eV": 1.44, "gap_is_direct": true, "least_direct_gap_eV": 1.44, "density_g_per_cm3": 5.85, "volume_Å3_per_atom": 18.44, "magnetic_order": "antiferromagnetic", "kind_of_order_is_decided_in_this_method": false, "net_moment_μB_per_formula_unit": 0.0, "band_gap_with_spin_orbit_eV": 1.09, "dimensions_of_bonding": 3, "is_polar": false, "nearest_neighbours_Å": {"Nb–O": 1.98, "U–O": 2.06, "Rb–O": 3.07}, "neighbours": {"Rb": "11 O (3 at 3.07 to 3.17 and 8 at 3.58 to 3.77 Å) [3 more O at 4.02 to 4.11 Å]", "U1": "6 O (2 at 2.08 and 4 at 2.18 Å) [UO₆ octahedron]", "U2": "6 O (4 at 2.06 and 2 at 2.11 Å) [UO₆ octahedron]", "Nb": "6 O at 1.98 Å [NbO₆ octahedron]", "O1": "1 Nb at 1.98 Å, 1 U at 2.08 Å and 1 Rb at 3.07 Å", "O2": "2 U at 2.11 Å (140° apart) and 1 Rb at 3.62 Å", "O3": "1 Nb at 1.98 Å, 1 U at 2.06 Å and 2 Rb at 3.58 and 3.69 Å", "O4": "2 U at 2.06 and 2.18 Å (136° apart) and 2 Rb at 3.17 and 3.71 Å"}, "shortest_distances_of_other_pairs_Å": {"U–Nb": 3.81, "U–U": 3.93}, "lowest_mixture_of_other_formulas": [{"formula": "Rb2U2O7", "space_group": "Imma", "share_of_atoms": 0.55, "formation_energy_eV_per_atom": -3.013, "structure_is_by_analogy": true}, {"formula": "RbNb5O13", "space_group": "Pbcm", "share_of_atoms": 0.211, "formation_energy_eV_per_atom": -2.976, "structure_is_by_analogy": true}, {"formula": "U13O34", "space_group": "Amm2", "share_of_atoms": 0.174, "formation_energy_eV_per_atom": -3.41, "structure_is_from": "the Materials Project"}, {"formula": "U2O5", "space_group": "C2/c", "share_of_atoms": 0.065, "formation_energy_eV_per_atom": -3.477, "structure_is_by_analogy": true}], "energy_above_that_mixture_meV_per_atom": 44}, "notes_on_the_results": {"notes": ["The crystal's relaxation began in space group R-3m with 18 atoms in the primitive cell, and didn't keep that symmetry.", "Through its 6 O, each U shares corners with 4 U (U–O–U 136 to 140°) and 2 Nb. Through its 6 O, Nb shares corners with 6 U. That count leaves out Rb.", "The Rb₂U₂O₇ in the mixture lies 8 meV per atom below a measured form, which is in space group P2_1/c (COD 1529012).", "The magnetic order is undecided, since the lowest states are too close to rank with confidence. The spins lie 7.6 Å or more apart and hardly couple, so they would be paramagnetic at all but the lowest temperatures.", "Occupations of the f shells' natural orbitals, out of 1 for each spin, with U = 1 eV on uranium: U1, majority 0.99, 0.27, 0.20 × 2, 0.09, 0.08, 0.06 and minority 0.21, 0.15 × 2, 0.08 × 2, 0.06, 0.00; U2, 0.30, 0.29, 0.25, 0.14, 0.13 × 2, 0.00 in both spins. These 5f orbitals are found without spin–orbit coupling, which would mix them, so the real states are combinations of them.", "The electrons with a U may settle in several states, and this is the lowest that a search found in this cell. The orbitals with a U have less symmetry than the starting structure, and the atoms were free to follow.", "Its band edges weren't searched for again with spin–orbit coupling, so its gap with that may be too wide."]}, "run_times": {"relaxation_and_ground_state": ["The learned potential PET-OMat, first guess at the structure, which DFT may not use (18 atoms): 9 s on 4 vCPUs (AMD EPYC).", "r²SCAN+U single point, 9 runs (18 atoms): from 48 s (24 k-points, light settings) to 88 s (36 k-points, spin-polarised, light settings) on 4 vCPUs (Intel Xeon), summing to 10 min.", "r²SCAN+U single point, 11 runs (spin-polarised): from 24 s (36 atoms, 15 k-points, light settings) to 2.1 min (36 atoms, 64 k-points) on 16 vCPUs, summing to 8.9 min.", "r²SCAN+U search for the lowest filling of the orbitals, 3 runs (spin-polarised, light settings): from 39 s (36 atoms, 4 k-points) to 12 min (18 atoms, 2×2×2 k-mesh) on 4 vCPUs (Intel Xeon), summing to 21 min.", "r²SCAN+U relaxation, 3 runs (18 atoms, spin-polarised): from 3.2 min (4×4×4 k-mesh, 7 steps) to 8.1 min (60 k-points, 19 steps) on 16 vCPUs, summing to 18 min.", "r²SCAN+U single point with band energies, 3 runs (36 atoms, spin-polarised): from 37 s (15 k-points, bands at 11 k-points) to 2.9 min (64 k-points, bands at 49 k-points) on 16 vCPUs (Intel Xeon), summing to 5.7 min.", "r²SCAN+U+SOC single point with band energies (36 atoms, 15 k-points, bands at 11 k-points): 11 min on 16 vCPUs (Intel Xeon).", "Together these used 14 vCPU-hours."]}}